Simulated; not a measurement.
{"formula": "CaAuSb", "space_group": "P6_3/mmc", "property": "barrier to an atom's migration", "of": {"atom": "Ca", "mechanism": "vacancy", "path": "the easiest"}, "method": {"name": "a search for hops in the learned potential PET-MAD, which gave no path to be calculated in r²SCAN", "program": "UPET 0.3.1 and ASE 3.30", "known_error": "For vacancies in eight pure metals in our tests, plain r²SCAN missed measured barriers by 0.12 eV on average."}, "notes": ["Within one search, any second potential only recalculates the energies, with no atom moved, and its figures aren't given here.", "The values leave out spin–orbit coupling.", "The remaining notes are on the crystal's structure and ground state.", "A real form can lie above another if it is made at high pressure or temperature. DFT can also misrank two forms, as r²SCAN puts rutile above anatase, and hcp Co above bcc."], "caution": "The crystal's structure or ground state is in some doubt; see the notes after the results.", "structure": {"cell": {"a": 4.651, "c": 8.211}, "sites": [["Ca", "2a", 0, 0, 0], ["Au", "2c", "1/3", "2/3", 0.25], ["Sb", "2d", "1/3", "2/3", 0.75]], "relaxed_in": "r²SCAN", "starting_structure": "a measured one from the Crystallography Open Database"}, "values": {"barrier_eV": null}, "ground_state": {"method": "r²SCAN", "program": "dft", "energy_above_hull_meV_per_atom": 6, "magnetic_order": "none"}, "notes_on_the_results": {"notes": ["No barrier is given, since the perfect crystal is unstable in the learned potential PET-MAD: relaxed from small random shifts, its atoms end up to 0.2 Å from their sites, and its energy falls by 9 meV per atom, which is too far for the search to follow hops between those sites. That rests on structures that the potential relaxed and DFT didn't.", "The remaining notes are on the crystal's structure and ground state.", "Its volume ends 7% larger than in the measured structure from which it began, which is beyond the usual error.", "The crystal lies 6 meV per atom above another structure of this formula, one from OQMD in space group P6_3mc."]}, "run_times": {"this_property": ["The learned potential PET-MAD, relaxations and nudged elastic bands for a vacancy's hops, unfinished (53 atoms): 17 s on 16 vCPUs (AMD EPYC)."]}}